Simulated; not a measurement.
{"molecule": "Hf(NEt2)4", "what": "How tetrakis(diethylamido)hafnium ionises, takes up an electron and breaks into ions, in the gas", "formula": "C16H40HfN4", "ligands": {"NEt2": "diethylamido"}, "about": "Each species is calculated as one molecule in vacuum, in its lowest form found. Molecules are chosen to fill series, and some have never been made.", "series": ["The ions of M(NEt2)4, in the gas", "The ions of HfX4, in the gas", "The ions of HfCl₄₋ₙ(NEt2)ₙ, in the gas", "The ions of Hf(NEt2)ₙ, in the gas", "Ions by the loss of NEt2 from M(NEt2)4, in the gas", "Ions by the loss of X from HfX4, in the gas", "Ions by the loss of NEt2 from Hf(NEt2)ₙ, in the gas"], "method": {"program": "PySCF 2.15.1, with density fitting. Our own code converges most of its orbitals, by direct minimisation, moves the atoms, and does some of its sums in a faster order.", "structures": "Relaxed in ωB97X-D3(BJ) and def2-TZVP (def2-SVP on C and H past 12 atoms), with core potentials beyond Kr, and with diffuse s and p functions for an anion. Differences of its forces gave the harmonic vibrations. Hirshfeld's charges and spins rest on spherical, spin-restricted Hartree–Fock atoms in their ground configurations, with fractional fillings.", "search": "A neutral's shapes, conformers and spins were searched with the learned potential OrbMol-v2, and then with DFT. Each ion was relaxed in its likely spins, first in def2-SVP, from the neutral's structure, from forms that the potential proposed and, with up to 8 atoms, from stretched and bent ones. It's the lowest form that any start reached, even if its bonds changed. Other isomers weren't searched for, and may lie lower.", "energies": "Differences of single points on those structures, with all electrons and scalar relativity (X2C), in x2c-TZVPPall with diffuse s, p and d functions (on H, x2c-TZVPall with a diffuse s). Each electronic state is the lowest found in ωB97X-D3(BJ), and the other methods start from it. Open shells are unrestricted, and so is a singlet where that was found to lower it. The main method is ωB97M-V, whose VV10 term is added after convergence, and B2GP-PLYP is a double hybrid. Each species has the spin that is lowest in ωB97M-V, unless all three other functionals put another lower. PBE0, and r²SCAN more so, tend to spread a hole or an extra electron too widely, which makes such ions too stable. An anion counts only if it holds its electron, in ωB97M-V and at its own structure, since the energy of one that doesn't depends on the basis.", "shared_terms": "Every method's value includes the same spin–orbit shift, from two-component X2C with Boettger's screening, in a split-valence basis, with 30% exact and 70% non-collinear Slater exchange, whose spin part is scaled where a transition metal's spin would otherwise change. In tests that scaling itself lowered a state by up to 0.14 eV (2% of an ionisation energy), and which states had it isn't recorded. The shift can also miss much of a degenerate level's lowering, which matters most in small radicals of heavy metals. Adiabatic values and thresholds are for 0 K, with the same unscaled zero-point energies. Vertical ones have none. An affinity is positive where the anion lies below the neutral.", "neutrals_whose_search_was_refined_in_PBE0-D3(BJ)_in_dft": ["Hf(NEt2)4", "Hf(NEt2)3", "NEt2"]}, "checks_against_measurements": ["On 24 measured vertical ionisation energies of transition metals' compounds (d⁰ and d¹⁰ halides and oxides, metallocenes and two carbonyls), ωB97M-V is off by a mean of 0.22 eV (2.3%), which passes the limit of 5% that was set beforehand, as do its trends. It had no case like this one, so this counts as unchecked.", "On 23 measured adiabatic ionisation energies of transition metals' compounds (small oxides, carbonyls, Cp compounds and three monofluorides), ωB97M-V is off by a mean of 0.22 eV (2.9%), which passes the limit of 5% that was set beforehand, as do its trends. It had no case like this one, so this counts as unchecked.", "On 16 measured thresholds of dissociative ionisation (of halomethanes, three hydrides and three carbonyls), ωB97M-V is off by a mean of 0.25 eV (2.1%), which passes the limit of 3% that was set beforehand, as do its trends. It had no case like this one, so this counts as unchecked.", "Vertical affinities and the other thresholds have no check of their own."], "check_of_the_search": "120 of these molecules, of up to 25 atoms, were drawn at random and calculated again from other starts, with twice the search. Of 63 main-group ones, 59 kept their ionisation energies and adiabatic affinity within 0.05 eV (about 0.5% of an ionisation energy), and in 1 a value changed by over 0.2 eV or only one search found the ion. Of 57 with a transition metal, 54 kept their ionisation energies and adiabatic affinity within 0.05 eV (about 0.5% of an ionisation energy), and in none a value changed by over 0.2 eV or only one search found the ion.", "check_in_a_second_code": "Psi4 1.11 repeated ωB97M-V's single points for 56 small molecules drawn at random, from its own first guess and with no search for the electronic state. Of 99 adiabatic ionisation energies and affinities, 88 agree within 0.02 eV (about 0.2% of an ionisation energy, or 1% of an affinity), and 9 differ by over 0.1 eV. In 8 of those Psi4's total energies are the higher, as they would be if it stopped in a higher state. The median difference is 0.3 meV. ", "ionisation": {"vertical_ionisation_energy": {"eV": {"ωB97M-V": 7.21, "PBE0-D3(BJ)": 6.73, "r²SCAN-D4": 6.41, "B2GP-PLYP-D3(BJ)": 7.15}, "agreement": "They agree on its sign, and span 0.80 eV (11% of ωB97M-V's).", "of_which_eV": {"spin–orbit": 0.0}}, "adiabatic_ionisation_energy": {"eV": {"ωB97M-V": 6.76, "PBE0-D3(BJ)": 6.56, "r²SCAN-D4": 6.41, "B2GP-PLYP-D3(BJ)": 6.71}, "agreement": "They agree on its sign, and span 0.35 eV (5% of ωB97M-V's).", "of_which_eV": {"zero-point": 0.06, "spin–orbit": 0.0}}, "the_ion's_relaxation_from_the_neutral's_structure_in_ωB97M-V_eV": -0.51, "the_orbital_that_is_emptied_in_ωB97M-V": {"percent_on": {"N 2p": 74, "H 1s": 12, "C 2p": 7}, "rms_radius_Å": 2.0, "without_that_electron_it_is_a": "doublet"}}, "attachment": {"notes": ["At the neutral's structure, Hf(NEt2)4⁻ isn't bound in these calculations, so no vertical affinity is given.", "No form of Hf(NEt2)4⁻ was found that holds its electron and lies less than 1 eV above Hf(NEt2)4, in ωB97X-D3(BJ) and without zero-point energy."]}, "breaking": {"a_threshold_is": "The least energy that an electron has to bring, for two parts at rest in their lowest forms. An ion can appear later than that, since no barrier or rate of breaking is calculated, and attachment happens only at the molecule's resonances, which aren't calculated either. A negative threshold means that the step gives out energy. To break a bond into neutrals or an ion pair, an electron usually has to excite the molecule first, which can take several eV more than the energy given. Only the breaks that are listed were calculated, and another, such as one within a ligand or the loss of H2 or HX, may need less.", "breaks": [{"parts": [{"species": "Hf(NEt2)3", "name": "tris(diethylamido)hafnium", "spins": {"Hf(NEt2)3": "doublet", "Hf(NEt2)3⁺": "singlet", "Hf(NEt2)3⁻": "singlet"}, "in_ωB97M-V_eV": {"adiabatic ionisation energy, to Hf(NEt2)3⁺ (rearranged)": 4.57, "adiabatic electron affinity": 0.06}, "notes": ["Hf(NEt2)3⁺ has 3 new Hf–C contacts at a bonding distance (2.68, 2.69, 2.73 Å).", "In the search's def2-SVP, the lowest form with the neutral's bonds is a triplet 2.6 eV higher, which may not be a minimum."]}, {"species": "NEt2", "name": "diethylaminyl radical", "spins": {"NEt2": "doublet", "NEt2⁺": "singlet", "NEt2⁻": "singlet"}, "in_ωB97M-V_eV": {"adiabatic ionisation energy, to NEt2⁺ (rearranged)": 5.09, "adiabatic electron affinity": 0.66}, "notes": ["NEt2⁺ has 1 stretched or broken C–H bond (1.97 Å) and 1 new N–H contact at a bonding distance (1.02 Å).", "In the search's def2-SVP, the lowest form with the neutral's bonds is a triplet 3.6 eV higher, which may not be a minimum."]}], "thresholds": [{"bond dissociation energy at 0 K": "Hf(NEt2)4 → Hf(NEt2)3 + NEt2", "eV": {"ωB97M-V": 4.18, "PBE0-D3(BJ)": 3.92, "r²SCAN-D4": 3.78, "B2GP-PLYP-D3(BJ)": 4.2}, "agreement": "They agree on its sign, and span 0.42 eV (10% of ωB97M-V's).", "of_which_eV": {"zero-point": -0.12, "spin–orbit": 0.03}}, {"dissociative ionisation": "e⁻ + Hf(NEt2)4 → Hf(NEt2)3⁺ (rearranged) + NEt2 + 2 e⁻", "eV": {"ωB97M-V": 8.75, "PBE0-D3(BJ)": 8.52, "r²SCAN-D4": 8.4, "B2GP-PLYP-D3(BJ)": 8.74}, "agreement": "They agree on its sign, and span 0.35 eV (4% of ωB97M-V's).", "of_which_eV": {"zero-point": -0.05, "spin–orbit": 0.0}, "dissociation_energy_of_Hf(NEt2)4⁺_into_these_in_ωB97M-V_eV": 1.99}, {"dissociative ionisation": "e⁻ + Hf(NEt2)4 → Hf(NEt2)3 + NEt2⁺ (rearranged) + 2 e⁻", "eV": {"ωB97M-V": 9.27, "PBE0-D3(BJ)": 9.09, "r²SCAN-D4": 9.04, "B2GP-PLYP-D3(BJ)": 9.27}, "agreement": "They agree on its sign, and span 0.23 eV (2% of ωB97M-V's).", "of_which_eV": {"zero-point": 0.0, "spin–orbit": 0.03}, "dissociation_energy_of_Hf(NEt2)4⁺_into_these_in_ωB97M-V_eV": 2.52}, {"dissociative attachment": "e⁻ + Hf(NEt2)4 → Hf(NEt2)3⁻ + NEt2", "eV": {"ωB97M-V": 4.12, "PBE0-D3(BJ)": 3.91, "r²SCAN-D4": 3.79, "B2GP-PLYP-D3(BJ)": 4.14}, "agreement": "They agree on its sign, and span 0.35 eV (8% of ωB97M-V's).", "of_which_eV": {"zero-point": -0.2, "spin–orbit": 0.03}}, {"dissociative attachment": "e⁻ + Hf(NEt2)4 → Hf(NEt2)3 + NEt2⁻", "eV": {"ωB97M-V": 3.52, "PBE0-D3(BJ)": 3.34, "r²SCAN-D4": 3.18, "B2GP-PLYP-D3(BJ)": 3.53}, "agreement": "They agree on its sign, and span 0.35 eV (10% of ωB97M-V's).", "of_which_eV": {"zero-point": -0.2, "spin–orbit": 0.03}}, {"ion pair": "e⁻ + Hf(NEt2)4 → Hf(NEt2)3⁺ (rearranged) + NEt2⁻ + e⁻", "eV": {"ωB97M-V": 8.09, "PBE0-D3(BJ)": 7.94, "r²SCAN-D4": 7.8, "B2GP-PLYP-D3(BJ)": 8.07}, "agreement": "They agree on its sign, and span 0.29 eV (4% of ωB97M-V's).", "of_which_eV": {"zero-point": -0.13, "spin–orbit": 0.0}}]}], "notes": ["In ωB97M-V the lowest dissociative ionisation here is e⁻ + Hf(NEt2)4 → Hf(NEt2)3⁺ (rearranged) + NEt2 + 2 e⁻, at 8.75 eV. It's the lowest in the other methods too.", "In ωB97M-V the lowest dissociative attachment here is e⁻ + Hf(NEt2)4 → Hf(NEt2)3 + NEt2⁻, at 3.52 eV. It's the lowest in the other methods too."]}, "structures": [{"species": "Hf(NEt2)4", "spin": "singlet", "in_ωB97X-D3(BJ)": {"parts": [{"part": "Hf", "count": 1, "Hirshfeld_charge_e": 0.66}, {"part": "NEt2", "count": 3, "distances_Å": {"Hf–N": 2.052}, "Hirshfeld_charge_e": -0.16}, {"part": "NEt2", "count": 1, "distances_Å": {"Hf–N": 2.064}, "Hirshfeld_charge_e": -0.17}], "angles_degrees": {"N–Hf–N": [106, 107, 110, 111, 115]}, "zero_point_energy_eV": 15.159, "atoms_Å": "Hf 0.000 0.000 0.000; C 3.550 0.403 2.137; C 2.845 1.190 1.029; N 2.011 0.370 0.172; C 2.724 -0.430 -0.821; C 3.278 0.366 -2.005; H 2.812 -0.096 2.785; H 4.210 -0.375 1.721; H 4.169 1.066 2.763; H 2.213 1.967 1.491; H 3.599 1.741 0.435; H 3.533 -1.018 -0.347; H 2.028 -1.193 -1.223; H 2.456 0.843 -2.559; H 3.972 1.153 -1.674; H 3.825 -0.292 -2.700; C 0.855 -3.992 -0.489; C 0.706 -3.016 0.681; N -0.284 -1.976 0.449; C -1.671 -2.396 0.613; C -2.126 -2.483 2.070; H 1.608 -4.767 -0.268; H 1.167 -3.458 -1.401; H -0.095 -4.503 -0.712; H 0.467 -3.584 1.601; H 1.679 -2.534 0.876; H -1.847 -3.363 0.103; H -2.324 -1.675 0.086; H -2.057 -1.492 2.544; H -1.498 -3.182 2.645; H -3.170 -2.832 2.142; C -0.152 2.493 3.066; C -0.530 1.100 2.557; N -1.201 1.083 1.265; C -2.507 1.705 1.262; C -3.308 1.360 0.012; H 0.425 3.041 2.305; H -1.050 3.087 3.296; H 0.452 2.430 3.985; H -1.143 0.585 3.325; H 0.399 0.491 2.483; H -2.428 2.809 1.343; H -3.077 1.378 2.157; H -3.472 0.274 -0.063; H -4.293 1.853 0.032; H -2.783 1.677 -0.901; C -0.008 2.618 -1.766; C -0.485 1.486 -2.674; N -0.592 0.223 -1.964; C -1.114 -0.859 -2.787; C -0.124 -1.390 -3.827; H -0.699 2.776 -0.922; H 0.061 3.565 -2.323; H 0.990 2.402 -1.352; H -1.472 1.759 -3.105; H 0.208 1.412 -3.536; H -2.041 -0.528 -3.300; H -1.407 -1.693 -2.128; H -0.565 -2.220 -4.404; H 0.788 -1.762 -3.335; H 0.175 -0.610 -4.544"}}, {"species": "Hf(NEt2)4⁺", "spin": "doublet", "⟨S²⟩_in_ωB97M-V": 0.76, "starts_relaxed": {"by the learned potential": 38, "by DFT": 3}, "in_ωB97X-D3(BJ)": {"parts": [{"part": "Hf", "count": 1, "Hirshfeld_charge_e": 0.68, "Hirshfeld_spin": 0.01}, {"part": "NEt2", "count": 1, "distances_Å": {"Hf–N": 2.281}, "Hirshfeld_charge_e": 0.4, "Hirshfeld_spin": 0.93}, {"part": "NEt2", "count": 1, "distances_Å": {"Hf–N": 2.007}, "Hirshfeld_charge_e": -0.04, "Hirshfeld_spin": 0.03}, {"part": "NEt2", "count": 1, "distances_Å": {"Hf–N": 2.011}, "Hirshfeld_charge_e": -0.02, "Hirshfeld_spin": 0.0}, {"part": "NEt2", "count": 1, "distances_Å": {"Hf–N": 2.026}, "Hirshfeld_charge_e": -0.02, "Hirshfeld_spin": 0.03}], "angles_degrees": {"N–Hf–N": [101, 108, 109, 110, 112, 116]}, "zero_point_energy_eV": 15.217, "atoms_Å": "Hf 0.000 0.000 0.000; C 3.096 1.074 2.633; C 2.657 1.536 1.235; N 2.199 0.418 0.435; C 3.242 -0.398 -0.154; C 3.384 -0.073 -1.649; H 2.268 0.593 3.171; H 3.937 0.367 2.579; H 3.421 1.951 3.212; H 1.841 2.268 1.318; H 3.507 2.017 0.719; H 4.199 -0.234 0.365; H 2.957 -1.455 -0.032; H 2.435 -0.230 -2.183; H 3.701 0.970 -1.796; H 4.149 -0.730 -2.088; C -0.215 -3.952 -1.053; C 0.602 -2.812 -0.448; N -0.130 -1.945 0.479; C -0.789 -2.614 1.597; C 0.184 -3.268 2.576; H 0.359 -4.450 -1.850; H -1.159 -3.585 -1.483; H -0.461 -4.715 -0.299; H 1.501 -3.234 0.041; H 0.984 -2.177 -1.274; H -1.504 -3.365 1.220; H -1.398 -1.865 2.125; H 0.902 -2.528 2.967; H 0.757 -4.081 2.104; H -0.360 -3.701 3.429; C -0.396 2.027 3.398; C -0.756 0.779 2.595; N -1.210 1.034 1.229; C -2.444 1.802 1.132; C -3.088 1.672 -0.241; H 0.336 2.654 2.866; H -1.288 2.642 3.583; H 0.024 1.754 4.378; H -1.515 0.194 3.149; H 0.136 0.109 2.550; H -2.258 2.869 1.357; H -3.150 1.441 1.904; H -3.295 0.616 -0.479; H -4.039 2.222 -0.276; H -2.441 2.079 -1.032; C 0.474 2.547 -1.584; C -0.161 1.574 -2.573; N -0.344 0.253 -1.980; C -0.936 -0.724 -2.895; C 0.013 -1.234 -3.978; H -0.114 2.638 -0.651; H 0.534 3.559 -2.008; H 1.505 2.247 -1.333; H -1.135 1.974 -2.914; H 0.480 1.514 -3.470; H -1.833 -0.279 -3.365; H -1.303 -1.576 -2.301; H -0.499 -1.958 -4.629; H 0.887 -1.739 -3.536; H 0.381 -0.418 -4.619"}}], "run_times": ["ωB97X-D3(BJ) relaxations of a neutral species, with its vibrations, and its single points in four functionals and with spin–orbit coupling, and its ions at that structure, its Hartree–Fock orbitals and its dipole in small fields, in PySCF (61 atoms): 10,140 s on 60 vCPUs (Intel Xeon).", "search over the ions' shapes, conformers and spins, with the learned potential OrbMol-v2, 3 runs (15 to 61 atoms): 168 to 843 s each on 4 vCPUs (AMD EPYC, Intel Xeon).", "ωB97X-D3(BJ) relaxations of a cation, with its vibrations, and its single points in four functionals and with spin–orbit coupling, in PySCF (61 atoms): 9,978 s on 60 vCPUs (AMD EPYC).", "ωB97X-D3(BJ) relaxations of an anion, in PySCF (61 atoms): 3,317 s on 60 vCPUs (AMD EPYC).", "ωB97X-D3(BJ) relaxations of a neutral species, with its vibrations, and its single points in four functionals and with spin–orbit coupling, and its ions at that structure, its Hartree–Fock orbitals and its dipole in small fields, in PySCF (46 atoms): 5,933 s on 32 vCPUs (Intel Xeon).", "ωB97X-D3(BJ) relaxations of a cation, with its vibrations, and its single points in four functionals and with spin–orbit coupling, in PySCF (46 atoms): 3,801 s on 32 vCPUs (Intel Xeon).", "ωB97X-D3(BJ) relaxations of an anion, with its vibrations, and its single points in four functionals and with spin–orbit coupling, in PySCF (46 atoms): 7,857 s on 32 vCPUs (AMD EPYC).", "ωB97X-D3(BJ) relaxations of a neutral species, with its vibrations, and its single points in four functionals and with spin–orbit coupling, and its ions at that structure, its Hartree–Fock orbitals and its dipole in small fields, in PySCF (15 atoms): 705 s on 4 vCPUs (AMD EPYC).", "ωB97X-D3(BJ) relaxations of a cation, with its vibrations, and its single points in four functionals and with spin–orbit coupling, in PySCF (15 atoms): 371 s on 4 vCPUs (AMD EPYC).", "ωB97X-D3(BJ) relaxations of an anion, with its vibrations, and its single points in four functionals and with spin–orbit coupling, in PySCF (15 atoms): 432 s on 4 vCPUs (AMD EPYC)."]}